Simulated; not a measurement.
{"formula": "Mg3CuZn8", "space_group": "R3m", "property": "orbital make-up of the electronic states", "method": {"name": "r²SCAN, with Löwdin's projections of the states", "program": "our DFT code", "known_error": "In our tests on 61 crystals, our DFT code and VASP agreed within 0.05 eV on a centre and 1 point on a share nine times in ten, but another choice of orbitals often changes a share by 10 to 60% of itself, and typically moves a centre by 0.1 eV, or by 0.3 for an early metal's d and 0.7 for a metal's p."}, "notes": ["Our DFT code projects the states on free atoms' orbitals, made orthogonal by Löwdin's method, and our own script averages over energy, so counts and shares are approximate.", "A shell's centre is the mean energy of the middle 80% of its filled states, over all its element's atoms, and its marks are the means around their 10% and 90% points. Its count includes its share of the bonds, so a formally empty shell has one too.", "In our tests against measurement (in arXiv:1505.05245 and arXiv:2007.11150), r²SCAN put the d states of Zn and Cd 1.6 to 3.2 eV too high.", "Energies are from the Fermi level, and states are counted down to −12 eV, or −17 for Zn 3d. A shell may have gaps between its marks, so its centre is a mean and needn't be a level. Weight in a distant band can pull a mark far out, and the centre too.", "Densities of states are of both spins, and are converged to about 5%, except beside narrow peaks and in dips. Those at the Fermi level are averaged over about 0.1 eV, so beside a steep edge they take in its tail."], "caution": "Some of these results are doubtful; see the notes after them.", "structure": {"cell": {"a": 5.067, "c": 24.826}, "sites": [["Mg", "3a", 0, 0, 0], ["Mg", "3a", 0, 0, 0.1268], ["Mg", "3a", 0, 0, 0.5063], ["Cu", "3a", 0, 0, 0.6288], ["Zn", "3a", 0, 0, 0.3146], ["Zn", "3a", 0, 0, 0.8149], ["Zn", "9b", 0.1662, 0.8338, 0.8997], ["Zn", "9b", 0.1677, 0.8323, 0.3965]], "relaxed_in": "r²SCAN", "starting_structure": "a calculated one from the Alexandria database"}, "values": {"filled_shells": {"Cu 3d": {"electrons_per_atom": 9.8, "centre_eV": -3.04, "lower_mark_eV": -3.6, "upper_mark_eV": -2.5}, "Zn 3d": {"electrons_per_atom": 10.0, "centre_eV": -8.08, "lower_mark_eV": -8.7, "upper_mark_eV": -7.5}}, "states_at_the_fermi_level_per_eV_per_atom": 0.22, "mean_states_per_eV_per_atom_in_ranges_from_the_fermi_level": {"−1.5 to 0 eV": 0.25, "−0.3 to 0 eV": 0.23, "0 to 0.3 eV": 0.21, "0 to 1.5 eV": 0.25}, "shares_at_the_fermi_level_percent": {"Cu 3d": 3, "Zn 3d": 2, "the rest": 95}, "states_at_the_fermi_level_per_eV_per_atom_of_its_element": {"Cu 3d": 0.073, "Zn 3d": 0.006}}, "ground_state": {"method": "r²SCAN", "program": "our DFT code", "energy_above_hull_meV_per_atom": 54, "magnetic_order": "none"}, "notes_on_the_results": {"notes": ["Within 1.5 eV of the Fermi level the density of states, per eV and atom and averaged over about 0.1 eV, is highest (0.34) at the lower end of that range. Within 1.5 eV of the Fermi level it is lowest (0.16) at +0.40 eV.", "The rest of the states lies in shells that aren't named, such as most elements' outer s, or in no orbital, as between the atoms. At the Fermi level it is so large that the named shells are a poor description. Most metals' empty p shells aren't projected on, so their neighbours' counts and shares take in part of that weight."]}, "run_times": {"this_property": ["Our DFT code, r²SCAN single point with density of states (12 atoms, 8×8×8 k-mesh, 15×15×15 k-mesh for the density of states): 52 s on 16 vCPUs (AMD EPYC)."]}}